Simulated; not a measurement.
{"material": "amorphous SiO₂/largely crystalline HfO₂ with an oxide layer of 75% Dy and 25% Al", "family": "dipole layers between amorphous silica and largely crystalline hafnia", "design": {"dopant": "Dy", "codopant": "Al", "share": 25}, "added_cations_1e14_per_cm2": {"Al": 1.81, "Dy": 5.44}, "method": "Learned potentials made this structure. NEP89 quenched the two films, and PET-MAD relaxed them, and then, with every mass set to 25 u, melted the middle of the stack at 5000 K, held it at 3200 K for 4.5 ps, cooled it to 1400 K in 9 ps and then to 100 K, and relaxed it. r²SCAN in our DFT code at 500 eV (PAW, Γ point, dipole correction) then relaxed it for up to 12 steps, towards 0.12 eV/Å. Atoms tagged 0 stayed where the potentials put them, and those tagged 2 moved as one body. The undoped stacks' and crystalline oxides' values were calculated beforehand in our DFT code, with the same PAW files. A threshold shift is the vacuum step of a blank, which is the same stack with a layer of HfO₂, less this stack's. The learned potential is poor for open 4f shells, so it melted Y in place of Dy, and only the DFT relaxation tells the two apart. There Dy is trivalent, with its 4f electrons held in the core, so their levels are left out of the gap.", "check_against_measurements": "This method missed its check: for six elements, differences between mean shifts were 0.32 V off, where 0.25 was allowed and predicting no change gives 0.44. That supports a large change's direction, and not its size. The other quantities are unchecked. Measured with Al alone, in other stacks: +40 mV for each 10¹⁴/cm² (Suarez-Segovia et al., IEEE Electron Device Letters), and +0.12 V for 0.56 nm of its oxide (Zheng et al., IEEE Transactions on Electron Devices, 2022). Measured with Dy alone, in other stacks: about −0.25 V from a 1 nm cap, of which an unknown share reached the interface (Van Elshocht et al., Journal of Vacuum Science and Technology B 27, 209, 2009).", "limits": "There is no silicon channel, gate metal or fixed charge, and the layer was put at the interface by hand. The potentials have no explicit long-range electrostatics. PET-MAD's energies favour large dipoles more than r²SCAN's do, so it probably exaggerates differences between layers. The slab's free faces can set its gap. The melt's height is fixed by an assumed volume for each oxide, which the added thickness mostly repeats.", "note": "This is one small glass. Its step scatters from glass to glass by 0.6 to 1.2 V, depending on the layer, so only the mean of many is a prediction. A state's shares are as our DFT code divides it among the atoms, and another division would give other shares.", "caution": "Some of these results are doubtful; see the notes after them.", "zero_of_the_shifts": "The blank only adds HfO₂ to HfO₂, which should shift nothing, yet its vacuum step lies 0.26 ± 0.05 V from that of the stack with no layer, for an unknown cause. So the zero of these shifts is unsure by about that much, and those from the blank were mostly more negative than the measured ones.", "threshold_shift_of_all_cells_V": {"mean": -0.287, "standard_error": 0.082, "cells": 128, "mean_from_the_stack_with_no_layer": -0.023}, "r2SCAN": {"vacuum_step_hafnia_less_silica_eV": -1.145, "slab_gap_eV": 4.474, "highest_filled_state_shares": {"Si": 0.01, "O": 0.96, "Hf": 0.03, "Dy": 0.01, "Al": 0.0}, "lowest_empty_state_shares": {"Si": 0.0, "O": 0.41, "Hf": 0.58, "Dy": 0.01, "Al": 0.0}, "threshold_shift_V": -0.997, "largest_force_left_eV_per_angstrom": 0.127, "dopants": {"Al": {"effective_coordination_number": 3.93, "oxygen_bond_angstrom": 1.767, "share_of_its_oxygens_on_Si": 0.25, "share_of_its_oxygens_on_Hf": 0.5}, "Dy": {"effective_coordination_number": 5.28, "oxygen_bond_angstrom": 2.255, "share_of_its_oxygens_on_Si": 0.42, "share_of_its_oxygens_on_Hf": 0.54}}, "Si_O_Si_bridges": 43, "oxygens_on_one_Si": 10, "O_O_bonds": 0}, "structure_from_the_learned_potentials": {"cell_angstrom": [10.5, 10.5, 29.0], "elements": "Si Si O O O Si O Si Si O O Si O O Si O O O O O O Si O O Si Si Si Si O O O Si O O O O Si O Si O O O O O Si O O O Si O O Si O Si O O Si O O O Si O Si O O O O O Si O Si O Hf O Hf O O O O O O O O O Hf Hf Hf Hf O O O O O O O Hf Hf Hf O O O O O Hf Hf O O O O Hf O Hf O O O Hf O Hf Hf O Hf O O Hf O O O O Hf Hf Hf O Hf O O O O O Hf O Hf O O O O O Dy Dy O Al O O Dy O O Dy O O Al O O Dy O Dy", "tags": "11010011101110000100101101000010011000100000001101111100010111110011101111111111112121212122211211222122222122221212212212121221212111212111122211111111111111111111", "positions_angstrom": [[8.923, 5.388, 13.221], [5.79, 7.578, 9.602], [6.332, 1.3, 5.327], [5.842, 3.292, 13.332], [5.314, 8.679, 8.534], [4.929, 1.329, 6.181], [4.355, 1.639, 11.852], [7.87, 4.226, 10.773], [2.494, 9.406, 13.869], [9.841, 3.925, 7.054], [6.726, 5.26, 11.215], [8.422, 1.43, 11.862], [1.253, 3.58, 11.612], [1.359, 10.039, 5.574], [8.41, 9.022, 7.521], [3.289, 8.158, 5.754], [5.456, 6.79, 6.55], [9.166, 4.783, 11.72], [3.045, 9.826, 7.767], [9.927, 9.384, 7.092], [4.53, 6.71, 10.179], [8.284, 3.799, 7.516], [1.991, 1.293, 10.604], [8.445, 0.981, 13.433], [10.483, 0.13, 6.219], [1.266, 6.621, 13.906], [7.74, 1.018, 6.101], [6.879, 6.454, 7.245], [4.402, 2.863, 6.261], [0.426, 1.409, 7.089], [9.957, 1.65, 11.246], [3.821, 6.833, 6.533], [3.861, 0.31, 5.49], [3.855, 4.225, 11.836], [5.555, 5.648, 14.54], [8.003, 7.577, 6.916], [0.567, 2.962, 7.48], [3.082, 6.84, 8.011], [0.761, 2.365, 10.615], [7.867, 2.301, 7.088], [8.279, 9.181, 9.113], [9.19, 0.723, 5.348], [6.716, 6.516, 8.864], [3.444, 5.372, 5.907], [4.472, 10.071, 8.54], [1.948, 3.514, 6.906], [3.398, 2.786, 14.017], [4.122, 10.334, 10.085], [2.856, 9.693, 6.136], [9.089, 8.839, 11.75], [7.626, 2.766, 11.422], [3.492, 5.834, 9.207], [6.577, 8.29, 10.841], [6.378, 4.226, 14.547], [8.104, 3.951, 9.108], [0.556, 2.949, 9.098], [3.469, 4.04, 6.856], [1.258, 8.264, 13.683], [7.447, 10.14, 6.883], [7.986, 4.422, 14.205], [4.354, 2.972, 12.77], [2.829, 10.021, 12.399], [2.341, 4.764, 11.636], [2.187, 5.903, 12.802], [3.98, 4.497, 8.361], [5.157, 0.792, 7.714], [2.275, 5.489, 10.187], [7.599, 0.314, 10.985], [3.292, 0.586, 11.255], [7.414, 4.981, 6.82], [7.996, 9.284, 10.703], [8.151, 6.789, 13.245], [7.666, 6.389, 19.508], [4.129, 5.016, 17.662], [7.553, 1.053, 19.504], [2.256, 5.252, 19.499], [9.604, 7.746, 16.008], [9.284, 10.41, 19.369], [5.785, 5.239, 19.674], [9.384, 7.656, 20.029], [3.828, 7.641, 17.997], [9.234, 2.434, 19.957], [2.329, 9.45, 23.664], [6.612, 8.754, 13.687], [2.327, 2.765, 22.139], [2.402, 3.623, 18.182], [5.826, 8.014, 22.144], [9.195, 9.167, 17.523], [4.077, 6.611, 21.658], [2.156, 2.816, 16.371], [9.328, 9.446, 23.669], [7.576, 9.133, 21.852], [2.326, 1.389, 23.611], [5.735, 7.751, 19.903], [0.264, 5.166, 17.566], [4.079, 0.1, 23.236], [2.322, 9.077, 18.472], [9.245, 3.68, 18.118], [2.327, 6.64, 23.614], [0.577, 9.133, 21.849], [0.58, 6.612, 21.658], [7.464, 2.404, 18.007], [0.577, 3.883, 21.846], [5.827, 2.766, 22.139], [7.578, 0.099, 23.237], [2.325, 4.198, 23.665], [7.576, 6.613, 21.658], [9.356, 5.141, 19.719], [4.076, 1.362, 21.655], [7.578, 5.349, 23.238], [0.58, 1.361, 21.653], [9.327, 2.765, 22.138], [7.59, 4.971, 17.919], [5.828, 4.194, 23.668], [5.808, 2.533, 19.965], [4.077, 5.349, 23.24], [7.578, 1.361, 21.654], [5.836, 8.972, 18.206], [0.578, 5.349, 23.237], [9.328, 6.636, 23.612], [0.462, 1.04, 19.59], [4.078, 3.884, 21.851], [2.322, 7.777, 20.056], [9.327, 8.015, 22.143], [3.98, 10.217, 17.94], [4.08, 9.136, 21.848], [9.327, 1.385, 23.607], [2.279, 0.004, 19.875], [2.328, 8.016, 22.142], [4.113, 1.116, 19.555], [0.578, 0.1, 23.235], [5.607, 8.255, 16.29], [4.038, 6.324, 19.54], [9.24, 10.336, 15.845], [5.827, 9.443, 23.673], [5.829, 10.46, 19.726], [9.328, 4.196, 23.666], [2.494, 2.542, 19.939], [5.894, 3.8, 18.228], [6.081, 3.376, 15.924], [0.464, 6.367, 19.574], [5.828, 1.384, 23.606], [7.578, 3.884, 21.849], [5.824, 6.635, 23.614], [4.206, 2.451, 17.961], [5.635, 0.442, 15.268], [4.141, 6.627, 16.01], [8.776, 8.903, 13.889], [7.65, 7.86, 18.125], [0.346, 6.633, 16.565], [9.36, 2.724, 16.284], [0.752, 10.309, 17.768], [7.642, 1.423, 15.714], [3.825, 8.554, 14.381], [0.776, 7.689, 17.966], [6.126, 6.801, 12.599], [2.164, 0.074, 14.952], [1.81, 6.481, 15.466], [5.463, 9.263, 14.859], [0.568, 2.524, 18.262], [7.364, 10.316, 17.652], [3.931, 1.713, 15.739], [10.364, 5.802, 13.925], [0.546, 1.369, 16.123]]}, "structure_after_r2SCAN": {"cell_angstrom": [10.5, 10.5, 29.0], "elements": "Si Si O O O Si O Si Si O O Si O O Si O O O O O O Si O O Si Si Si Si O O O Si O O O O Si O Si O O O O O Si O O O Si O O Si O Si O O Si O O O Si O Si O O O O O Si O Si O Hf O Hf O O O O O O O O O Hf Hf Hf Hf O O O O O O O Hf Hf Hf O O O O O Hf Hf O O O O Hf O Hf O O O Hf O Hf Hf O Hf O O Hf O O O O Hf Hf Hf O Hf O O O O O Hf O Hf O O O O O Dy Dy O Al O O Dy O O Dy O O Al O O Dy O Dy", "tags": "11010011101110000100101101000010011000100000001101111100010111110011101111111111112121212122211211222122222122221212212212121221212111212111122211111111111111111111", "positions_angstrom": [[8.828, 5.098, 13.105], [5.755, 7.551, 9.586], [6.332, 1.3, 5.327], [5.802, 2.955, 13.088], [5.314, 8.679, 8.534], [4.929, 1.329, 6.181], [3.894, 1.36, 12.247], [7.782, 4.078, 10.71], [2.342, 9.06, 13.543], [9.841, 3.925, 7.054], [6.613, 5.067, 11.161], [8.353, 1.311, 11.804], [1.197, 3.43, 11.585], [1.359, 10.039, 5.574], [8.41, 9.022, 7.521], [3.289, 8.158, 5.754], [5.456, 6.79, 6.55], [9.107, 4.561, 11.602], [3.045, 9.826, 7.767], [9.927, 9.384, 7.092], [4.5, 6.672, 10.176], [8.284, 3.799, 7.516], [1.888, 1.16, 10.485], [8.388, 0.926, 13.376], [10.483, 0.13, 6.219], [1.168, 6.323, 13.747], [7.74, 1.018, 6.101], [6.879, 6.454, 7.245], [4.402, 2.863, 6.261], [0.426, 1.409, 7.089], [9.886, 1.524, 11.176], [3.821, 6.833, 6.533], [3.861, 0.31, 5.49], [3.806, 3.964, 11.541], [5.532, 5.301, 14.313], [8.003, 7.577, 6.916], [0.567, 2.962, 7.48], [3.082, 6.84, 8.011], [0.683, 2.252, 10.561], [7.867, 2.301, 7.088], [8.279, 9.181, 9.113], [9.19, 0.723, 5.348], [6.716, 6.516, 8.864], [3.444, 5.372, 5.907], [4.472, 10.071, 8.54], [1.948, 3.514, 6.906], [3.429, 3.199, 14.04], [4.167, 10.424, 10.077], [2.856, 9.693, 6.136], [9.095, 8.638, 11.672], [7.538, 2.586, 11.254], [3.457, 5.813, 9.194], [6.556, 8.188, 10.837], [6.326, 3.87, 14.335], [8.104, 3.951, 9.108], [0.556, 2.949, 9.098], [3.469, 4.04, 6.856], [1.077, 7.948, 13.495], [7.447, 10.14, 6.883], [7.933, 4.099, 14.058], [4.235, 2.897, 12.697], [2.576, 9.608, 12.03], [2.302, 4.586, 11.504], [2.214, 5.666, 12.725], [3.98, 4.497, 8.361], [5.157, 0.792, 7.714], [2.207, 5.428, 10.123], [7.522, 0.141, 11.036], [3.107, 0.397, 11.201], [7.414, 4.981, 6.82], [7.973, 9.147, 10.696], [8.044, 6.485, 13.104], [7.388, 5.783, 19.182], [3.89, 4.416, 17.334], [7.298, 0.445, 19.175], [1.97, 4.627, 19.134], [9.369, 7.26, 15.696], [9.061, 9.818, 19.035], [5.505, 4.614, 19.359], [9.098, 7.053, 19.694], [3.535, 7.009, 17.669], [8.975, 1.812, 19.628], [2.051, 8.796, 23.322], [6.544, 8.49, 13.616], [2.049, 2.112, 21.797], [2.158, 3.016, 17.854], [5.548, 7.36, 21.802], [8.922, 8.602, 17.274], [3.799, 5.957, 21.316], [1.844, 2.343, 16.012], [9.05, 8.792, 23.327], [7.298, 8.479, 21.51], [2.048, 0.735, 23.269], [5.464, 7.117, 19.57], [-0.061, 4.67, 17.24], [3.801, -0.554, 22.894], [2.06, 8.481, 18.167], [8.979, 3.112, 17.821], [2.049, 5.986, 23.272], [0.299, 8.479, 21.507], [0.302, 5.958, 21.316], [7.213, 1.816, 17.69], [0.299, 3.229, 21.504], [5.549, 2.112, 21.797], [7.3, -0.555, 22.895], [2.047, 3.544, 23.323], [7.298, 5.959, 21.316], [9.092, 4.536, 19.429], [3.798, 0.708, 21.313], [7.3, 4.695, 22.896], [0.302, 0.707, 21.311], [9.049, 2.111, 21.796], [7.324, 4.392, 17.627], [5.55, 3.54, 23.326], [5.527, 1.902, 19.614], [3.799, 4.696, 22.898], [7.3, 0.707, 21.312], [5.574, 8.383, 17.92], [0.3, 4.695, 22.895], [9.05, 5.982, 23.27], [0.25, 0.462, 19.238], [3.8, 3.23, 21.509], [2.047, 7.133, 19.72], [9.049, 7.361, 21.801], [3.74, 9.569, 17.688], [3.802, 8.482, 21.506], [9.049, 0.731, 23.265], [2.022, -0.634, 19.588], [2.05, 7.362, 21.8], [3.862, 0.49, 19.208], [0.3, -0.554, 22.893], [5.291, 7.739, 16.0], [3.757, 5.704, 19.201], [8.992, 9.85, 15.632], [5.549, 8.79, 23.331], [5.579, 9.846, 19.443], [9.05, 3.542, 23.324], [2.213, 1.887, 19.587], [5.636, 3.207, 17.905], [5.965, 2.962, 15.652], [0.182, 5.771, 19.237], [5.55, 0.73, 23.264], [7.3, 3.23, 21.507], [5.546, 5.981, 23.272], [3.931, 1.838, 17.572], [5.328, 0.052, 15.088], [3.925, 6.013, 15.713], [8.707, 8.479, 13.792], [7.394, 7.258, 17.794], [0.076, 6.133, 16.272], [9.112, 2.24, 15.999], [0.575, 9.792, 17.426], [7.382, 0.951, 15.446], [3.676, 8.207, 13.994], [0.43, 7.181, 17.693], [5.991, 6.603, 12.507], [2.037, -0.203, 14.552], [1.646, 6.16, 15.312], [5.238, 8.88, 14.674], [0.312, 1.976, 17.933], [7.094, 9.721, 17.375], [3.66, 1.45, 15.268], [10.295, 5.467, 13.768], [0.263, 0.871, 15.797]]}, "notes_on_the_results": {"known_limit": "Where our DFT code holds a lanthanide's 4f shell in the core, it uses pslibrary's PAW files with an added f projector. That projector was set by agreement with VASP, so a repeat in VASP isn't wholly independent. "}, "run_times": ["melt and quench of 2 cells with the learned potential PET-MAD, 64 runs (164 atoms): 2,226 to 5,604 s each on 4 vCPUs (AMD EPYC, Intel Xeon).", "r²SCAN relaxation in our DFT code, 128 runs (164 atoms): 126 to 999 s each on 16 vCPUs (AMD EPYC, Intel Xeon).", "HSE06 single point in our DFT code, 4 runs (164 atoms): 630 to 1,630 s each on 16 vCPUs (AMD EPYC, Intel Xeon)."]}